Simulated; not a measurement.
{"formula": "Fr2ReI6", "space_group": "Fm-3m", "property": "electric field gradients and quadrupole couplings", "method": {"name": "r²SCAN+rVV10", "program": "dft", "known_error": "In our tests on 74 crystals, none a known magnet or with a U, 83 quadrupole couplings lay typically 10% from the measured ones, but small ones can be far off, and in four salts with nearly degenerate d orbitals Fe's Mössbauer splittings were mostly 1.6 to 3 times too large."}, "notes": ["The gradients are for atoms at rest. Vzz is the tensor's principal value of largest size. A coupling is the size of eQVzz/h, for the isotope's tabulated quadrupole moment Q (Stone, IAEA, INDC(NDS)-0833, 2021).", "Spin–orbit coupling is left out, which can move the gradients at and beside Re and I. In our tests it moved some heavy elements' by next to nothing, and Bi's in Bi₂Se₃ by over half.", "We haven't compared a gradient at Fr with measurement, so the known error doesn't cover it.", "The gradients are those of the magnetic state, whose order, uneven filling of the orbitals or slight distortion can give a site a gradient or an asymmetry that the structure's symmetry forbids. Where it makes a site's atoms differ, the largest is given. An NQR line leaves out the hyperfine field of that order, which would split it.", "The remaining notes are on the crystal's structure and ground state.", "Nearly all the compounds of Fr from which the hull is built are copies of like elements' compounds, so a missing competing phase is likelier than usual.", "Without a U, the gap in r²SCAN+rVV10 of a compound with moments on an open d shell can be several times too narrow.", "With spin–orbit coupling a gap in r²SCAN+rVV10 is usually too narrow, so it needn't be nearer the real one than the gap without.", "The magnetic orders were compared without spin–orbit coupling, which is strong on Re, and can change which is lowest.", "r²SCAN+rVV10 can choose the wrong magnetic order, or give one to a crystal that really has none."], "caution": "The crystal's structure or ground state is in some doubt; see the notes after the results.", "structure": {"cell": {"a": 11.486}, "sites": [["Fr", "8c", 0.25, 0.25, 0.25], ["Re", "4a", 0, 0, 0], ["I", "24e", 0.2385, 0, 0]], "relaxed_in": "r²SCAN+rVV10", "starting_structure": "a guess, made by putting other elements into another crystal's structure, with its cell estimated from like compounds, by learned potentials and a fit to DFT's volumes"}, "values": {"sites": {"Fr": {"Vzz_1e21_V_per_m2": 0.11, "asymmetry": 0.0}, "Re": {"Vzz_1e21_V_per_m2": null}, "I": {"Vzz_1e21_V_per_m2": 49.3, "asymmetry": 0.0, "Vzz_axis": "along ⟨100⟩ (towards a neighbouring Re)", "isotope": "127I", "quadrupole_coupling_size_MHz": 821, "highest_NQR_line_MHz": 246}}}, "ground_state": {"method": "r²SCAN+rVV10", "program": "dft", "energy_above_hull_meV_per_atom": 0, "magnetic_order": "antiferromagnetic"}, "notes_on_the_results": {"notes": ["In 10²¹ V/m², Vzz comes out as −0.11 (asymmetry 0.00) at Re. That isn't given as a value, since this run lacks the harder PAW data that we use for that element.", "Among the atoms of I, Vzz lies along 3 different directions.", "By Löwdin's projections, I's p orbital along the axis of Vzz holds 1.56 electrons, and the two across it 1.90 each on average. These counts move charge from anions to cations, so they compare only between sites with like neighbours, and to about 0.03 electron. In our tests such counts followed large changes of a gradient, but not always those of about 10%.", "The remaining notes are on the crystal's structure and ground state.", "The ground state's band edges weren't searched for again with spin–orbit coupling, so its gap with that may be too wide."]}, "run_times": {"this_property": ["r²SCAN+rVV10 single point with electric field gradients (18 atoms, 64 k-points, spin-polarised): 22 s on 16 vCPUs (AMD EPYC).", "r²SCAN+rVV10 single point (18 atoms, 64 k-points, spin-polarised): 81 s on 16 vCPUs (Intel Xeon).", "Together these used 27 vCPU-minutes."]}}